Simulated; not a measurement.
{"formula": "ZrCo", "space_group": "Pnma", "property": "Bader charges", "method": {"name": "r²SCAN, with Bader's analysis of the density", "program": "our DFT code", "known_error": "In our tests on over 100 crystals, our DFT code's and VASP's mean charges of an element differed by 0.01 e in the median, and by about 0.3 e at most, in perchlorates, where our DFT code's match a calculation with all the electrons."}, "notes": ["A Bader charge is not an oxidation state: in a salt it's usually smaller, and in an alloy it also counts how the atoms share the space.", "Our own script averages the atoms' charges, and gives any maximum of the density on a bond between two like atoms of a non-metal or metalloid to those atoms.", "Electrons between the atoms, as in an electride, count as an atom's unless the density has a maximum there.", "The remaining notes are on the crystal's structure and ground state.", "r²SCAN puts the magnetic metals Cr, Fe and Co too low in energy beside many of their compounds, so one that has been made can seem unstable, most of all where that element is among its competing phases.", "r²SCAN can give a metal moments that are too large, or that the real one lacks, and can choose the wrong order."], "structure": {"cell": {"a": 6.05, "b": 4.295, "c": 5.013}, "sites": [["Zr", "4c", 0.1768, 0.25, 0.137], ["Co", "4c", 0.0459, 0.25, 0.6557]], "relaxed_in": "r²SCAN", "starting_structure": "a calculated one from the Open Quantum Materials Database"}, "values": {"mean_charges_e": {"Zr": 1.34, "Co": -1.34}, "mean_basin_volumes_Å3": {"Zr": 14.6, "Co": 18.0}}, "ground_state": {"method": "r²SCAN", "program": "our DFT code", "energy_above_hull_meV_per_atom": 123, "magnetic_order": "antiferromagnetic"}, "notes_on_the_results": {"notes": ["The remaining notes are on the crystal's structure and ground state.", "The crystal lies 123 meV per atom above another structure of this formula, a measured one (COD 1524036) in space group Pm-3m."]}, "run_times": {"this_property": ["Our DFT code, r²SCAN single point with Bader charges (8 atoms, 672 k-points, spin-polarised): 85 s on 16 vCPUs (AMD EPYC)."]}}